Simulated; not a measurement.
{"formula": "Ti3NbB4", "space_group": "Amm2", "property": "orbital make-up of the electronic states", "method": {"name": "r²SCAN, with Löwdin's projections of the states", "program": "our DFT code", "known_error": "In our tests on 61 crystals, our DFT code and VASP agreed within 0.05 eV on a centre and 1 point on a share nine times in ten, but another choice of orbitals often changes a share by 10 to 60% of itself, and typically moves a centre by 0.1 eV, or by 0.3 for an early metal's d and 0.7 for a metal's p."}, "notes": ["Our DFT code projects the states on free atoms' orbitals, made orthogonal by Löwdin's method, and our own script averages over energy, so counts and shares are approximate.", "A shell's centre is the mean energy of the middle 80% of its filled states, over all its element's atoms, and its marks are the means around their 10% and 90% points. Its count includes its share of the bonds, so a formally empty shell has one too.", "Energies are from the Fermi level, and states are counted down to −17 eV. A shell may have gaps between its marks, so its centre is a mean and needn't be a level. Weight in a distant band can pull a mark far out, and the centre too.", "Densities of states are of both spins, and are converged to about 5%, except beside narrow peaks and in dips. Those at the Fermi level are averaged over about 0.1 eV, so beside a steep edge they take in its tail.", "The rest of the states lies in shells that aren't named, such as most elements' outer s, or in no orbital, as between the atoms. Most metals' empty p shells aren't projected on, so their neighbours' counts and shares take in part of that weight."], "structure": {"cell": {"a": 6.14, "b": 3.284, "c": 8.563}, "sites": [["Ti", "2a", 0, 0, 0], ["Ti", "4c", 0.247, 0, 0.2895], ["Nb", "2b", 0.5, 0, 1.0002], ["B", "2a", 0, 0, 0.7014], ["B", "2b", 0.5, 0, 0.7052], ["B", "4c", 0.2479, 0, 0.5873]], "relaxed_in": "r²SCAN", "starting_structure": "a calculated one, made by putting other elements into a structure from the Materials Project or the Crystallography Open Database and relaxing it with the learned potential PET-OMat"}, "values": {"filled_shells": {"Ti 3d": {"electrons_per_atom": 2.8, "centre_eV": -1.84, "lower_mark_eV": -5.4, "upper_mark_eV": -0.3}, "Nb 4d": {"electrons_per_atom": 4.1, "centre_eV": -2.57, "lower_mark_eV": -6.6, "upper_mark_eV": -0.6}, "B 2p": {"electrons_per_atom": 2.6, "centre_eV": -3.55, "lower_mark_eV": -7.7, "upper_mark_eV": -1.4}}, "states_at_the_fermi_level_per_eV_per_atom": 0.45, "mean_states_per_eV_per_atom_in_ranges_from_the_fermi_level": {"−1.5 to 0 eV": 0.55, "−0.3 to 0 eV": 0.47, "0 to 0.3 eV": 0.45, "0 to 1.5 eV": 0.33}, "shares_at_the_fermi_level_percent": {"Ti 3d": 73, "Nb 4d": 15, "B 2p": 9, "the rest": 4}, "states_at_the_fermi_level_per_eV_per_atom_of_its_element": {"Ti 3d": 0.86, "Nb 4d": 0.53, "B 2p": 0.076}}, "ground_state": {"method": "r²SCAN", "program": "our DFT code", "energy_above_hull_meV_per_atom": 1, "magnetic_order": "none"}, "notes_on_the_results": {"notes": ["Within 1.5 eV of the Fermi level the density of states, per eV and atom and averaged over about 0.1 eV, is highest (0.78) at −0.65 eV. Within 1.5 eV of the Fermi level it is lowest (0.19) at +0.95 eV."]}, "run_times": {"this_property": ["Our DFT code, r²SCAN single point with density of states (8 atoms, 864 k-points, 4,851-point k-mesh for the density of states): 29 s on 16 vCPUs (AMD EPYC)."]}}